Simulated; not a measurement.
{"series": "interstitial O in a stack of amorphous ZrO₂ on amorphous Al₂O₃, by its depth at interface 1, amorphous ZrO₂ under amorphous Al₂O₃", "what_changes": "its depth, and with it the local bonds and strain, and the potential of any built-in field, which in a glass is an accident of this small cell", "about": "These values are gathered from the members' own records, and the series may have further members that aren't given here. A pair of members is compared in the methods that have both. The methods disagree on it if two put it in opposite orders, each by more than any stated margin, and it's otherwise too close to tell if one is within that margin. Signs are counted likewise. A percentage is null where the mean size is within the margin. Agreement between methods doesn't show that they're right.", "quantities": [{"quantity": "the formation energy of charge 0, in eV, with atoms exchanged with their elements", "methods_and_checks": ["Plane-wave PAW DFT, with waves that fade out about a cutoff of 510 eV and end at 561, the one k-point (¼, ¼, ¼) and 0.01 eV of Gaussian smearing. The meta-GGA r²SCAN and the screened hybrid HSE06 each relaxed all the atoms, at a fixed lattice. Each cell is a periodic stack of 200 to 350 atoms or so, and a charge's images are corrected for in a model of layered dielectrics. Each charge has the lowest form that a search found near that site with the charge kept at the defect. Where a level lies outside the stack's gap, one of its charges is only metastable, and may lie several eV over a form that gives its carrier to the bands. A layer's band edges are calculated apart, in the same functional on a k-mesh, and lined up by the potential at its inner atoms. They are the bulk material's, and lack a thin layer's confinement, though a monolayer's are those of the lone sheet. A crystal's have r²SCAN's shift from spin–orbit coupling, which nothing else has, and a glass's lie in the tails of its bands. Against 10 measured levels of dangling bonds at Si and SiC under SiO₂, HSE06 was 0.58 eV off on average (28% of the gap). That failed our check, as it did no better between like cases than predicting no change. On Si its +1/0 levels were on average 0.31 eV too low (28%), and its 0/−1 levels 0.13 eV too high (12%). On SiC those of a C adatom over a second-layer C, which may not be the measured centre, were 2.01 eV too high (62%). Against 46 measured levels of main-group defects in bulk crystals, placed in the middle of such stacks' channels, HSE06 gave a value for 43, and was 0.13 eV off on average (7% of the gap). That missed our marks, but beat predicting no change between like cases. Against 24 measured levels of transition metals placed likewise, HSE06 was 0.18 eV off on average (13% of the gap). That passed our check. Against 9 measured levels in insulators, which are less surely assigned, HSE06 gave a value for 7, and was 0.54 eV off on average (8% of the insulator's calculated gap), mostly too low. That missed our marks, but beat predicting no change between like cases. Against 36 measured valence offsets at insulators, HSE06 was 0.73 eV off on average (36% of their size), mostly too low. That missed our marks, but beat predicting no change between like cases. HSE06's isotropic hyperfine couplings were a median of 22% from 9 measured ones. That missed our marks, but beat predicting no change between like cases."], "members": [{"member": "5.3 Å into the amorphous ZrO₂ from interface 1, amorphous ZrO₂ under amorphous Al₂O₃ (started beside O56)", "note": "In charge +2 and −2 the atoms ended in different forms in HSE06 and r²SCAN, so part of their difference is one of structure. In HSE06's charge +2 the added atom has displaced one of the stack's own, which leaves O56 as the interstitial. A cell of twice the area moves HSE06's energy of charge +2 by +0.16 eV, so the values aren't converged to better than that. In a cell of twice the area, charge −2 relaxed to other bonds, which is part of its change there.", "HSE06": 0.25, "HISS": 0.11, "r²SCAN": 0.18}, {"member": "4.3 Å into the amorphous ZrO₂ from interface 1, amorphous ZrO₂ under amorphous Al₂O₃ (started beside O50)", "note": "In HSE06 these atoms have left their sites in the clean stack, by up to 2.5 Å: in charge +2, O50. The energies and levels of such a charge include that rearrangement. In charge +2 the atoms ended in different forms in HSE06 and r²SCAN, so part of their difference is one of structure. In HSE06's charge +2 two separate pairs of anions have bonded to each other (O50–O66 and O85–O251). A neutral interstitial makes one such peroxide, and the second takes the two holes. A level that makes it may be the stack's own, and the search reaches it beside only some defects. In HSE06's charge +2 the added atom has pushed one of the stack's own over 2 Å away. The place given is the added atom's, and the trap may lie several Å from it."}, {"member": "2.7 Å into the amorphous ZrO₂ from interface 1, amorphous ZrO₂ under amorphous Al₂O₃ (started beside O210)", "note": "In HSE06 these atoms have left their sites in the clean stack, by up to 2.0 Å: in charge +2, O50; in charge +1, O50 and O210; in charge −1 and −2, O196. The energies and levels of such a charge include that rearrangement. In charge +1 and −1 the atoms ended in different forms in HSE06 and r²SCAN, so part of their difference is one of structure. In HSE06's charge −1 the stack has rebonded well beyond the defect, and an atom over 5 Å away has moved by over 1 Å. Its energy and levels include that rearrangement. In HSE06's charge 0 the added atom has displaced one of the stack's own, which leaves O210 as the interstitial. In HSE06's charge +2 and +1 the added atom has pushed one of the stack's own over 2 Å away. The place given is the added atom's, and the trap may lie several Å from it. In HSE06's charge −1 and −2 the atoms that have moved or rebonded reach nearly or right across the cell, so that form may need its own periodic images. ", "HSE06": 0.92, "HISS": 0.81, "r²SCAN": 0.83}, {"member": "0.6 Å into the amorphous ZrO₂ from interface 1, amorphous ZrO₂ under amorphous Al₂O₃ (started beside O247)", "note": "In HSE06's charge −1 and −2 the added atom has displaced one of the stack's own, which leaves O238 as the interstitial. "}, {"member": "0.9 Å into the amorphous Al₂O₃ from interface 1, amorphous ZrO₂ under amorphous Al₂O₃ (started beside O201)", "note": "In charge −1 the atoms ended in different forms in HSE06 and r²SCAN, so part of their difference is one of structure. In HSE06's charge +2, +1 and 0 the added atom has pushed one of the stack's own over 2 Å away. The place given is the added atom's, and the trap may lie several Å from it. A cell of twice the area moves HSE06's energy of charge +1 by -0.21 eV and −2 by +0.21 eV, so the values aren't converged to better than that.", "HSE06": 0.22, "HISS": 0.05, "r²SCAN": 0.22}, {"member": "1.5 Å into the amorphous Al₂O₃ from interface 1, amorphous ZrO₂ under amorphous Al₂O₃ (started beside O221)", "note": "In charge +1 the atoms ended in different forms in HSE06 and r²SCAN, so part of their difference is one of structure. In HSE06's charge −2 the stack has rebonded well beyond the defect, and an atom over 5 Å away has moved by over 1 Å. Its energy and levels include that rearrangement. In HSE06's charge +1 the added atom has displaced one of the stack's own, which leaves O221 as the interstitial. In HSE06's charge +2 the added atom has pushed one of the stack's own over 2 Å away. The place given is the added atom's, and the trap may lie several Å from it. In HSE06's charge −1 and −2 the atoms that have moved or rebonded reach nearly or right across the cell, so that form may need its own periodic images. ", "HSE06": 0.48, "r²SCAN": 0.3}, {"member": "2.7 Å into the amorphous Al₂O₃ from interface 1, amorphous ZrO₂ under amorphous Al₂O₃ (started beside O228)", "note": "In HSE06's charge +2 two separate pairs of anions have bonded to each other (O50–O221 and O116–O251). A neutral interstitial makes one such peroxide, and the second takes the two holes. A level that makes it may be the stack's own, and the search reaches it beside only some defects. In HSE06's charge −1 the atoms that have moved or rebonded reach nearly or right across the cell, so that form may need its own periodic images. ", "HISS": 1.25, "r²SCAN": 1.21}, {"member": "4.9 Å into the amorphous Al₂O₃ from interface 1, amorphous ZrO₂ under amorphous Al₂O₃ (started beside O186)", "note": "In HSE06's charge −1 and −2 the stack has rebonded well beyond the defect, and an atom over 5 Å away has moved by over 1 Å. Its energy and levels include that rearrangement. In a cell of twice the area, charge −1 relaxed to other bonds, which is part of its change there. In HSE06's charge +2 the atoms that have moved or rebonded reach nearly or right across the cell, so that form may need its own periodic images. ", "HSE06": 1.01, "HISS": 1.02, "r²SCAN": 0.92}]}, {"quantity": "the level +2/0, in eV over the valence edge of amorphous ZrO₂", "methods_and_checks": ["Plane-wave PAW DFT, with waves that fade out about a cutoff of 510 eV and end at 561, the one k-point (¼, ¼, ¼) and 0.01 eV of Gaussian smearing. The meta-GGA r²SCAN and the screened hybrid HSE06 each relaxed all the atoms, at a fixed lattice. Each cell is a periodic stack of 200 to 350 atoms or so, and a charge's images are corrected for in a model of layered dielectrics. Each charge has the lowest form that a search found near that site with the charge kept at the defect. Where a level lies outside the stack's gap, one of its charges is only metastable, and may lie several eV over a form that gives its carrier to the bands. A layer's band edges are calculated apart, in the same functional on a k-mesh, and lined up by the potential at its inner atoms. They are the bulk material's, and lack a thin layer's confinement, though a monolayer's are those of the lone sheet. A crystal's have r²SCAN's shift from spin–orbit coupling, which nothing else has, and a glass's lie in the tails of its bands. Against 10 measured levels of dangling bonds at Si and SiC under SiO₂, HSE06 was 0.58 eV off on average (28% of the gap). That failed our check, as it did no better between like cases than predicting no change. On Si its +1/0 levels were on average 0.31 eV too low (28%), and its 0/−1 levels 0.13 eV too high (12%). On SiC those of a C adatom over a second-layer C, which may not be the measured centre, were 2.01 eV too high (62%). Against 46 measured levels of main-group defects in bulk crystals, placed in the middle of such stacks' channels, HSE06 gave a value for 43, and was 0.13 eV off on average (7% of the gap). That missed our marks, but beat predicting no change between like cases. Against 24 measured levels of transition metals placed likewise, HSE06 was 0.18 eV off on average (13% of the gap). That passed our check. Against 9 measured levels in insulators, which are less surely assigned, HSE06 gave a value for 7, and was 0.54 eV off on average (8% of the insulator's calculated gap), mostly too low. That missed our marks, but beat predicting no change between like cases. Against 36 measured valence offsets at insulators, HSE06 was 0.73 eV off on average (36% of their size), mostly too low. That missed our marks, but beat predicting no change between like cases. HSE06's isotropic hyperfine couplings were a median of 22% from 9 measured ones. That missed our marks, but beat predicting no change between like cases."], "members": [{"member": "in charge +2, 3.4 Å into the amorphous ZrO₂ from interface 1, amorphous ZrO₂ under amorphous Al₂O₃; in charge 0, 5.3 Å into the amorphous ZrO₂ from interface 1, amorphous ZrO₂ under amorphous Al₂O₃ (started beside O56)", "note": "In charge +2 and −2 the atoms ended in different forms in HSE06 and r²SCAN, so part of their difference is one of structure. In HSE06's charge +2 the added atom has displaced one of the stack's own, which leaves O56 as the interstitial. A cell of twice the area moves HSE06's energy of charge +2 by +0.16 eV, so the values aren't converged to better than that. In a cell of twice the area, charge −2 relaxed to other bonds, which is part of its change there.", "HSE06": 0.7, "HISS": 1.07, "TASK": 0.2, "r²SCAN": 0.05}, {"member": "in charge +2, 2.2 Å into the amorphous ZrO₂ from interface 1, amorphous ZrO₂ under amorphous Al₂O₃; in charge 0, 4.3 Å into the amorphous ZrO₂ from interface 1, amorphous ZrO₂ under amorphous Al₂O₃ (started beside O50)", "note": "In HSE06 these atoms have left their sites in the clean stack, by up to 2.5 Å: in charge +2, O50. The energies and levels of such a charge include that rearrangement. In charge +2 the atoms ended in different forms in HSE06 and r²SCAN, so part of their difference is one of structure. In HSE06's charge +2 two separate pairs of anions have bonded to each other (O50–O66 and O85–O251). A neutral interstitial makes one such peroxide, and the second takes the two holes. A level that makes it may be the stack's own, and the search reaches it beside only some defects. In HSE06's charge +2 the added atom has pushed one of the stack's own over 2 Å away. The place given is the added atom's, and the trap may lie several Å from it.", "HSE06": 1.05, "HISS": 1.53, "TASK": -0.03, "r²SCAN": 0.25}, {"member": "in charge +2, 2.6 Å into the amorphous Al₂O₃ from interface 1, amorphous ZrO₂ under amorphous Al₂O₃; in charge 0, 2.7 Å into the amorphous Al₂O₃ from interface 1, amorphous ZrO₂ under amorphous Al₂O₃ (started beside O228)", "note": "In HSE06's charge +2 two separate pairs of anions have bonded to each other (O50–O221 and O116–O251). A neutral interstitial makes one such peroxide, and the second takes the two holes. A level that makes it may be the stack's own, and the search reaches it beside only some defects. In HSE06's charge −1 the atoms that have moved or rebonded reach nearly or right across the cell, so that form may need its own periodic images. ", "HSE06": 1.35, "HISS": 1.82, "r²SCAN": 0.54}]}, {"quantity": "the level 0/−2, in eV over the valence edge of amorphous ZrO₂", "methods_and_checks": ["Plane-wave PAW DFT, with waves that fade out about a cutoff of 510 eV and end at 561, the one k-point (¼, ¼, ¼) and 0.01 eV of Gaussian smearing. The meta-GGA r²SCAN and the screened hybrid HSE06 each relaxed all the atoms, at a fixed lattice. Each cell is a periodic stack of 200 to 350 atoms or so, and a charge's images are corrected for in a model of layered dielectrics. Each charge has the lowest form that a search found near that site with the charge kept at the defect. Where a level lies outside the stack's gap, one of its charges is only metastable, and may lie several eV over a form that gives its carrier to the bands. A layer's band edges are calculated apart, in the same functional on a k-mesh, and lined up by the potential at its inner atoms. They are the bulk material's, and lack a thin layer's confinement, though a monolayer's are those of the lone sheet. A crystal's have r²SCAN's shift from spin–orbit coupling, which nothing else has, and a glass's lie in the tails of its bands. Against 10 measured levels of dangling bonds at Si and SiC under SiO₂, HSE06 was 0.58 eV off on average (28% of the gap). That failed our check, as it did no better between like cases than predicting no change. On Si its +1/0 levels were on average 0.31 eV too low (28%), and its 0/−1 levels 0.13 eV too high (12%). On SiC those of a C adatom over a second-layer C, which may not be the measured centre, were 2.01 eV too high (62%). Against 46 measured levels of main-group defects in bulk crystals, placed in the middle of such stacks' channels, HSE06 gave a value for 43, and was 0.13 eV off on average (7% of the gap). That missed our marks, but beat predicting no change between like cases. Against 24 measured levels of transition metals placed likewise, HSE06 was 0.18 eV off on average (13% of the gap). That passed our check. Against 9 measured levels in insulators, which are less surely assigned, HSE06 gave a value for 7, and was 0.54 eV off on average (8% of the insulator's calculated gap), mostly too low. That missed our marks, but beat predicting no change between like cases. Against 36 measured valence offsets at insulators, HSE06 was 0.73 eV off on average (36% of their size), mostly too low. That missed our marks, but beat predicting no change between like cases. HSE06's isotropic hyperfine couplings were a median of 22% from 9 measured ones. That missed our marks, but beat predicting no change between like cases."], "members": [{"member": "in charge 0, 5.3 Å into the amorphous ZrO₂ from interface 1, amorphous ZrO₂ under amorphous Al₂O₃; in charge −2, 3.3 Å into the amorphous ZrO₂ from interface 1, amorphous ZrO₂ under amorphous Al₂O₃ (started beside O56)", "note": "In charge +2 and −2 the atoms ended in different forms in HSE06 and r²SCAN, so part of their difference is one of structure. In HSE06's charge +2 the added atom has displaced one of the stack's own, which leaves O56 as the interstitial. A cell of twice the area moves HSE06's energy of charge +2 by +0.16 eV, so the values aren't converged to better than that. In a cell of twice the area, charge −2 relaxed to other bonds, which is part of its change there.", "HSE06": 2.06, "HISS": 2.61, "TASK": 1.17, "r²SCAN": 1.19}, {"member": "in charge 0, 4.3 Å into the amorphous ZrO₂ from interface 1, amorphous ZrO₂ under amorphous Al₂O₃; in charge −2, 3.3 Å into the amorphous ZrO₂ from interface 1, amorphous ZrO₂ under amorphous Al₂O₃ (started beside O50)", "note": "In HSE06 these atoms have left their sites in the clean stack, by up to 2.5 Å: in charge +2, O50. The energies and levels of such a charge include that rearrangement. In charge +2 the atoms ended in different forms in HSE06 and r²SCAN, so part of their difference is one of structure. In HSE06's charge +2 two separate pairs of anions have bonded to each other (O50–O66 and O85–O251). A neutral interstitial makes one such peroxide, and the second takes the two holes. A level that makes it may be the stack's own, and the search reaches it beside only some defects. In HSE06's charge +2 the added atom has pushed one of the stack's own over 2 Å away. The place given is the added atom's, and the trap may lie several Å from it.", "HISS": 2.63, "r²SCAN": 1.2}, {"member": "in charge 0, 0.6 Å into the amorphous ZrO₂ from interface 1, amorphous ZrO₂ under amorphous Al₂O₃; in charge −2, 2.1 Å into the amorphous ZrO₂ from interface 1, amorphous ZrO₂ under amorphous Al₂O₃ (started beside O247)", "note": "In HSE06's charge −1 and −2 the added atom has displaced one of the stack's own, which leaves O238 as the interstitial. ", "HSE06": 1.67}, {"member": "in charge 0, 2.7 Å into the amorphous ZrO₂ from interface 1, amorphous ZrO₂ under amorphous Al₂O₃; in charge −2, 1.7 Å into the amorphous Al₂O₃ from interface 1, amorphous ZrO₂ under amorphous Al₂O₃ (started beside O210)", "note": "In HSE06 these atoms have left their sites in the clean stack, by up to 2.0 Å: in charge +2, O50; in charge +1, O50 and O210; in charge −1 and −2, O196. The energies and levels of such a charge include that rearrangement. In charge +1 and −1 the atoms ended in different forms in HSE06 and r²SCAN, so part of their difference is one of structure. In HSE06's charge −1 the stack has rebonded well beyond the defect, and an atom over 5 Å away has moved by over 1 Å. Its energy and levels include that rearrangement. In HSE06's charge 0 the added atom has displaced one of the stack's own, which leaves O210 as the interstitial. In HSE06's charge +2 and +1 the added atom has pushed one of the stack's own over 2 Å away. The place given is the added atom's, and the trap may lie several Å from it. In HSE06's charge −1 and −2 the atoms that have moved or rebonded reach nearly or right across the cell, so that form may need its own periodic images. ", "HSE06": 1.76, "HISS": 2.33}, {"member": "in charge 0, 1.5 Å into the amorphous Al₂O₃ from interface 1, amorphous ZrO₂ under amorphous Al₂O₃; in charge −2, 0.9 Å into the amorphous Al₂O₃ from interface 1, amorphous ZrO₂ under amorphous Al₂O₃ (started beside O221)", "note": "In charge +1 the atoms ended in different forms in HSE06 and r²SCAN, so part of their difference is one of structure. In HSE06's charge −2 the stack has rebonded well beyond the defect, and an atom over 5 Å away has moved by over 1 Å. Its energy and levels include that rearrangement. In HSE06's charge +1 the added atom has displaced one of the stack's own, which leaves O221 as the interstitial. In HSE06's charge +2 the added atom has pushed one of the stack's own over 2 Å away. The place given is the added atom's, and the trap may lie several Å from it. In HSE06's charge −1 and −2 the atoms that have moved or rebonded reach nearly or right across the cell, so that form may need its own periodic images. ", "HSE06": 1.52, "HISS": 2.09, "TASK": 0.6, "r²SCAN": 0.77}, {"member": "in charge 0, 0.9 Å into the amorphous Al₂O₃ from interface 1, amorphous ZrO₂ under amorphous Al₂O₃; in charge −2, 2.4 Å into the amorphous Al₂O₃ from interface 1, amorphous ZrO₂ under amorphous Al₂O₃ (started beside O201)", "note": "In charge −1 the atoms ended in different forms in HSE06 and r²SCAN, so part of their difference is one of structure. In HSE06's charge +2, +1 and 0 the added atom has pushed one of the stack's own over 2 Å away. The place given is the added atom's, and the trap may lie several Å from it. A cell of twice the area moves HSE06's energy of charge +1 by -0.21 eV and −2 by +0.21 eV, so the values aren't converged to better than that.", "HISS": 2.73, "TASK": 1.6, "r²SCAN": 1.46}, {"member": "in charge 0, 4.9 Å into the amorphous Al₂O₃ from interface 1, amorphous ZrO₂ under amorphous Al₂O₃; in charge −2, 5.6 Å into the amorphous Al₂O₃ from interface 1, amorphous ZrO₂ under amorphous Al₂O₃ (started beside O186)", "note": "In HSE06's charge −1 and −2 the stack has rebonded well beyond the defect, and an atom over 5 Å away has moved by over 1 Å. Its energy and levels include that rearrangement. In a cell of twice the area, charge −1 relaxed to other bonds, which is part of its change there. In HSE06's charge +2 the atoms that have moved or rebonded reach nearly or right across the cell, so that form may need its own periodic images. ", "HSE06": 1.97, "HISS": 2.49, "TASK": 1.18, "r²SCAN": 1.18}]}, {"quantity": "the level 0/−1, in eV over the valence edge of amorphous ZrO₂", "methods_and_checks": ["Plane-wave PAW DFT, with waves that fade out about a cutoff of 510 eV and end at 561, the one k-point (¼, ¼, ¼) and 0.01 eV of Gaussian smearing. The meta-GGA r²SCAN and the screened hybrid HSE06 each relaxed all the atoms, at a fixed lattice. Each cell is a periodic stack of 200 to 350 atoms or so, and a charge's images are corrected for in a model of layered dielectrics. Each charge has the lowest form that a search found near that site with the charge kept at the defect. Where a level lies outside the stack's gap, one of its charges is only metastable, and may lie several eV over a form that gives its carrier to the bands. A layer's band edges are calculated apart, in the same functional on a k-mesh, and lined up by the potential at its inner atoms. They are the bulk material's, and lack a thin layer's confinement, though a monolayer's are those of the lone sheet. A crystal's have r²SCAN's shift from spin–orbit coupling, which nothing else has, and a glass's lie in the tails of its bands. Against 10 measured levels of dangling bonds at Si and SiC under SiO₂, HSE06 was 0.58 eV off on average (28% of the gap). That failed our check, as it did no better between like cases than predicting no change. On Si its +1/0 levels were on average 0.31 eV too low (28%), and its 0/−1 levels 0.13 eV too high (12%). On SiC those of a C adatom over a second-layer C, which may not be the measured centre, were 2.01 eV too high (62%). Against 46 measured levels of main-group defects in bulk crystals, placed in the middle of such stacks' channels, HSE06 gave a value for 43, and was 0.13 eV off on average (7% of the gap). That missed our marks, but beat predicting no change between like cases. Against 24 measured levels of transition metals placed likewise, HSE06 was 0.18 eV off on average (13% of the gap). That passed our check. Against 9 measured levels in insulators, which are less surely assigned, HSE06 gave a value for 7, and was 0.54 eV off on average (8% of the insulator's calculated gap), mostly too low. That missed our marks, but beat predicting no change between like cases. Against 36 measured valence offsets at insulators, HSE06 was 0.73 eV off on average (36% of their size), mostly too low. That missed our marks, but beat predicting no change between like cases. HSE06's isotropic hyperfine couplings were a median of 22% from 9 measured ones. That missed our marks, but beat predicting no change between like cases."], "members": [{"member": "in charge 0, 4.3 Å into the amorphous ZrO₂ from interface 1, amorphous ZrO₂ under amorphous Al₂O₃; in charge −1, 4.1 Å into the amorphous ZrO₂ from interface 1, amorphous ZrO₂ under amorphous Al₂O₃ (started beside O50)", "note": "In HSE06 these two charges are never the lowest together. In HSE06 these atoms have left their sites in the clean stack, by up to 2.5 Å: in charge +2, O50. The energies and levels of such a charge include that rearrangement. In charge +2 the atoms ended in different forms in HSE06 and r²SCAN, so part of their difference is one of structure. In HSE06's charge +2 two separate pairs of anions have bonded to each other (O50–O66 and O85–O251). A neutral interstitial makes one such peroxide, and the second takes the two holes. A level that makes it may be the stack's own, and the search reaches it beside only some defects. In HSE06's charge +2 the added atom has pushed one of the stack's own over 2 Å away. The place given is the added atom's, and the trap may lie several Å from it.", "HSE06": 2.62, "HISS": 3.2, "TASK": 1.54, "r²SCAN": 1.59}, {"member": "in charge 0, 5.3 Å into the amorphous ZrO₂ from interface 1, amorphous ZrO₂ under amorphous Al₂O₃; in charge −1, 2.8 Å into the amorphous ZrO₂ from interface 1, amorphous ZrO₂ under amorphous Al₂O₃ (started beside O56)", "note": "In HSE06 these two charges are never the lowest together. In charge +2 and −2 the atoms ended in different forms in HSE06 and r²SCAN, so part of their difference is one of structure. In HSE06's charge +2 the added atom has displaced one of the stack's own, which leaves O56 as the interstitial. A cell of twice the area moves HSE06's energy of charge +2 by +0.16 eV, so the values aren't converged to better than that. In a cell of twice the area, charge −2 relaxed to other bonds, which is part of its change there.", "HSE06": 2.66, "HISS": 3.29, "TASK": 1.18, "r²SCAN": 1.5}, {"member": "in charge 0, 0.6 Å into the amorphous ZrO₂ from interface 1, amorphous ZrO₂ under amorphous Al₂O₃; in charge −1, 2.3 Å into the amorphous ZrO₂ from interface 1, amorphous ZrO₂ under amorphous Al₂O₃ (started beside O247)", "note": "In HSE06 these two charges are never the lowest together. In HSE06's charge −1 and −2 the added atom has displaced one of the stack's own, which leaves O238 as the interstitial. "}, {"member": "in charge 0, 2.7 Å into the amorphous ZrO₂ from interface 1, amorphous ZrO₂ under amorphous Al₂O₃; in charge −1, 1.4 Å into the amorphous Al₂O₃ from interface 1, amorphous ZrO₂ under amorphous Al₂O₃ (started beside O210)", "note": "In HSE06 these two charges are never the lowest together. In HSE06 these atoms have left their sites in the clean stack, by up to 2.0 Å: in charge +2, O50; in charge +1, O50 and O210; in charge −1 and −2, O196. The energies and levels of such a charge include that rearrangement. In charge +1 and −1 the atoms ended in different forms in HSE06 and r²SCAN, so part of their difference is one of structure. In HSE06's charge −1 the stack has rebonded well beyond the defect, and an atom over 5 Å away has moved by over 1 Å. Its energy and levels include that rearrangement. In HSE06's charge 0 the added atom has displaced one of the stack's own, which leaves O210 as the interstitial. In HSE06's charge +2 and +1 the added atom has pushed one of the stack's own over 2 Å away. The place given is the added atom's, and the trap may lie several Å from it. In HSE06's charge −1 and −2 the atoms that have moved or rebonded reach nearly or right across the cell, so that form may need its own periodic images. ", "HSE06": 2.12, "HISS": 2.89, "r²SCAN": 1.25}, {"member": "in charge 0, 1.5 Å into the amorphous Al₂O₃ from interface 1, amorphous ZrO₂ under amorphous Al₂O₃; in charge −1, 1.1 Å into the amorphous Al₂O₃ from interface 1, amorphous ZrO₂ under amorphous Al₂O₃ (started beside O221)", "note": "In HSE06 these two charges are never the lowest together. In charge +1 the atoms ended in different forms in HSE06 and r²SCAN, so part of their difference is one of structure. In HSE06's charge −2 the stack has rebonded well beyond the defect, and an atom over 5 Å away has moved by over 1 Å. Its energy and levels include that rearrangement. In HSE06's charge +1 the added atom has displaced one of the stack's own, which leaves O221 as the interstitial. In HSE06's charge +2 the added atom has pushed one of the stack's own over 2 Å away. The place given is the added atom's, and the trap may lie several Å from it. In HSE06's charge −1 and −2 the atoms that have moved or rebonded reach nearly or right across the cell, so that form may need its own periodic images. ", "HSE06": 2.42, "HISS": 3.1, "r²SCAN": 1.46}, {"member": "in charge 0, 0.9 Å into the amorphous Al₂O₃ from interface 1, amorphous ZrO₂ under amorphous Al₂O₃; in charge −1, 2.6 Å into the amorphous Al₂O₃ from interface 1, amorphous ZrO₂ under amorphous Al₂O₃ (started beside O201)", "note": "In HSE06 these two charges are never the lowest together. In charge −1 the atoms ended in different forms in HSE06 and r²SCAN, so part of their difference is one of structure. In HSE06's charge +2, +1 and 0 the added atom has pushed one of the stack's own over 2 Å away. The place given is the added atom's, and the trap may lie several Å from it. A cell of twice the area moves HSE06's energy of charge +1 by -0.21 eV and −2 by +0.21 eV, so the values aren't converged to better than that.", "HSE06": 3.12, "HISS": 3.88, "TASK": 1.96, "r²SCAN": 2.05}, {"member": "in charge 0, 2.7 Å into the amorphous Al₂O₃ from interface 1, amorphous ZrO₂ under amorphous Al₂O₃; in charge −1, 1.1 Å into the amorphous Al₂O₃ from interface 1, amorphous ZrO₂ under amorphous Al₂O₃ (started beside O228)", "note": "In HSE06's charge +2 two separate pairs of anions have bonded to each other (O50–O221 and O116–O251). A neutral interstitial makes one such peroxide, and the second takes the two holes. A level that makes it may be the stack's own, and the search reaches it beside only some defects. In HSE06's charge −1 the atoms that have moved or rebonded reach nearly or right across the cell, so that form may need its own periodic images. ", "HSE06": 1.61, "HISS": 2.29, "TASK": -0.04, "r²SCAN": 0.54}, {"member": "in charge 0, 4.9 Å into the amorphous Al₂O₃ from interface 1, amorphous ZrO₂ under amorphous Al₂O₃; in charge −1, 5.6 Å into the amorphous Al₂O₃ from interface 1, amorphous ZrO₂ under amorphous Al₂O₃ (started beside O186)", "note": "In HSE06 these two charges are never the lowest together. In HSE06's charge −1 and −2 the stack has rebonded well beyond the defect, and an atom over 5 Å away has moved by over 1 Å. Its energy and levels include that rearrangement. In a cell of twice the area, charge −1 relaxed to other bonds, which is part of its change there. In HSE06's charge +2 the atoms that have moved or rebonded reach nearly or right across the cell, so that form may need its own periodic images. ", "HISS": 2.87, "TASK": 1.27, "r²SCAN": 1.25}]}, {"quantity": "the formation energy of charge −1, in eV, with atoms exchanged with their elements and the Fermi level at the valence edge of amorphous ZrO₂", "methods_and_checks": ["Plane-wave PAW DFT, with waves that fade out about a cutoff of 510 eV and end at 561, the one k-point (¼, ¼, ¼) and 0.01 eV of Gaussian smearing. The meta-GGA r²SCAN and the screened hybrid HSE06 each relaxed all the atoms, at a fixed lattice. Each cell is a periodic stack of 200 to 350 atoms or so, and a charge's images are corrected for in a model of layered dielectrics. Each charge has the lowest form that a search found near that site with the charge kept at the defect. Where a level lies outside the stack's gap, one of its charges is only metastable, and may lie several eV over a form that gives its carrier to the bands. A layer's band edges are calculated apart, in the same functional on a k-mesh, and lined up by the potential at its inner atoms. They are the bulk material's, and lack a thin layer's confinement, though a monolayer's are those of the lone sheet. A crystal's have r²SCAN's shift from spin–orbit coupling, which nothing else has, and a glass's lie in the tails of its bands. Against 10 measured levels of dangling bonds at Si and SiC under SiO₂, HSE06 was 0.58 eV off on average (28% of the gap). That failed our check, as it did no better between like cases than predicting no change. On Si its +1/0 levels were on average 0.31 eV too low (28%), and its 0/−1 levels 0.13 eV too high (12%). On SiC those of a C adatom over a second-layer C, which may not be the measured centre, were 2.01 eV too high (62%). Against 46 measured levels of main-group defects in bulk crystals, placed in the middle of such stacks' channels, HSE06 gave a value for 43, and was 0.13 eV off on average (7% of the gap). That missed our marks, but beat predicting no change between like cases. Against 24 measured levels of transition metals placed likewise, HSE06 was 0.18 eV off on average (13% of the gap). That passed our check. Against 9 measured levels in insulators, which are less surely assigned, HSE06 gave a value for 7, and was 0.54 eV off on average (8% of the insulator's calculated gap), mostly too low. That missed our marks, but beat predicting no change between like cases. Against 36 measured valence offsets at insulators, HSE06 was 0.73 eV off on average (36% of their size), mostly too low. That missed our marks, but beat predicting no change between like cases. HSE06's isotropic hyperfine couplings were a median of 22% from 9 measured ones. That missed our marks, but beat predicting no change between like cases."], "members": [{"member": "4.1 Å into the amorphous ZrO₂ from interface 1, amorphous ZrO₂ under amorphous Al₂O₃ (started beside O50)", "note": "In HSE06 these atoms have left their sites in the clean stack, by up to 2.5 Å: in charge +2, O50. The energies and levels of such a charge include that rearrangement. In charge +2 the atoms ended in different forms in HSE06 and r²SCAN, so part of their difference is one of structure. In HSE06's charge +2 two separate pairs of anions have bonded to each other (O50–O66 and O85–O251). A neutral interstitial makes one such peroxide, and the second takes the two holes. A level that makes it may be the stack's own, and the search reaches it beside only some defects. In HSE06's charge +2 the added atom has pushed one of the stack's own over 2 Å away. The place given is the added atom's, and the trap may lie several Å from it.", "HSE06": 3.15, "HISS": 3.64, "r²SCAN": 2.02}, {"member": "2.8 Å into the amorphous ZrO₂ from interface 1, amorphous ZrO₂ under amorphous Al₂O₃ (started beside O56)", "note": "In charge +2 and −2 the atoms ended in different forms in HSE06 and r²SCAN, so part of their difference is one of structure. In HSE06's charge +2 the added atom has displaced one of the stack's own, which leaves O56 as the interstitial. A cell of twice the area moves HSE06's energy of charge +2 by +0.16 eV, so the values aren't converged to better than that. In a cell of twice the area, charge −2 relaxed to other bonds, which is part of its change there.", "HSE06": 2.9, "HISS": 3.41}, {"member": "2.3 Å into the amorphous ZrO₂ from interface 1, amorphous ZrO₂ under amorphous Al₂O₃ (started beside O247)", "note": "In HSE06's charge −1 and −2 the added atom has displaced one of the stack's own, which leaves O238 as the interstitial. ", "HSE06": 2.83, "HISS": 3.27, "r²SCAN": 1.67}, {"member": "1.1 Å into the amorphous Al₂O₃ from interface 1, amorphous ZrO₂ under amorphous Al₂O₃ (started beside O221)", "note": "In charge +1 the atoms ended in different forms in HSE06 and r²SCAN, so part of their difference is one of structure. In HSE06's charge −2 the stack has rebonded well beyond the defect, and an atom over 5 Å away has moved by over 1 Å. Its energy and levels include that rearrangement. In HSE06's charge +1 the added atom has displaced one of the stack's own, which leaves O221 as the interstitial. In HSE06's charge +2 the added atom has pushed one of the stack's own over 2 Å away. The place given is the added atom's, and the trap may lie several Å from it. In HSE06's charge −1 and −2 the atoms that have moved or rebonded reach nearly or right across the cell, so that form may need its own periodic images. ", "HSE06": 2.91, "HISS": 3.54, "r²SCAN": 1.76}, {"member": "1.1 Å into the amorphous Al₂O₃ from interface 1, amorphous ZrO₂ under amorphous Al₂O₃ (started beside O228)", "note": "In HSE06's charge +2 two separate pairs of anions have bonded to each other (O50–O221 and O116–O251). A neutral interstitial makes one such peroxide, and the second takes the two holes. A level that makes it may be the stack's own, and the search reaches it beside only some defects. In HSE06's charge −1 the atoms that have moved or rebonded reach nearly or right across the cell, so that form may need its own periodic images. ", "HSE06": 2.91, "HISS": 3.53, "r²SCAN": 1.76}, {"member": "1.4 Å into the amorphous Al₂O₃ from interface 1, amorphous ZrO₂ under amorphous Al₂O₃ (started beside O210)", "note": "In HSE06 these atoms have left their sites in the clean stack, by up to 2.0 Å: in charge +2, O50; in charge +1, O50 and O210; in charge −1 and −2, O196. The energies and levels of such a charge include that rearrangement. In charge +1 and −1 the atoms ended in different forms in HSE06 and r²SCAN, so part of their difference is one of structure. In HSE06's charge −1 the stack has rebonded well beyond the defect, and an atom over 5 Å away has moved by over 1 Å. Its energy and levels include that rearrangement. In HSE06's charge 0 the added atom has displaced one of the stack's own, which leaves O210 as the interstitial. In HSE06's charge +2 and +1 the added atom has pushed one of the stack's own over 2 Å away. The place given is the added atom's, and the trap may lie several Å from it. In HSE06's charge −1 and −2 the atoms that have moved or rebonded reach nearly or right across the cell, so that form may need its own periodic images. ", "HSE06": 3.04, "HISS": 3.7}, {"member": "2.6 Å into the amorphous Al₂O₃ from interface 1, amorphous ZrO₂ under amorphous Al₂O₃ (started beside O201)", "note": "In charge −1 the atoms ended in different forms in HSE06 and r²SCAN, so part of their difference is one of structure. In HSE06's charge +2, +1 and 0 the added atom has pushed one of the stack's own over 2 Å away. The place given is the added atom's, and the trap may lie several Å from it. A cell of twice the area moves HSE06's energy of charge +1 by -0.21 eV and −2 by +0.21 eV, so the values aren't converged to better than that.", "HSE06": 3.34, "HISS": 3.93, "r²SCAN": 2.27}, {"member": "5.6 Å into the amorphous Al₂O₃ from interface 1, amorphous ZrO₂ under amorphous Al₂O₃ (started beside O186)", "note": "In HSE06's charge −1 and −2 the stack has rebonded well beyond the defect, and an atom over 5 Å away has moved by over 1 Å. Its energy and levels include that rearrangement. In a cell of twice the area, charge −1 relaxed to other bonds, which is part of its change there. In HSE06's charge +2 the atoms that have moved or rebonded reach nearly or right across the cell, so that form may need its own periodic images. ", "HSE06": 3.26, "HISS": 3.89, "r²SCAN": 2.17}]}, {"quantity": "the level +1/0, in eV over the valence edge of amorphous ZrO₂", "methods_and_checks": ["Plane-wave PAW DFT, with waves that fade out about a cutoff of 510 eV and end at 561, the one k-point (¼, ¼, ¼) and 0.01 eV of Gaussian smearing. The meta-GGA r²SCAN and the screened hybrid HSE06 each relaxed all the atoms, at a fixed lattice. Each cell is a periodic stack of 200 to 350 atoms or so, and a charge's images are corrected for in a model of layered dielectrics. Each charge has the lowest form that a search found near that site with the charge kept at the defect. Where a level lies outside the stack's gap, one of its charges is only metastable, and may lie several eV over a form that gives its carrier to the bands. A layer's band edges are calculated apart, in the same functional on a k-mesh, and lined up by the potential at its inner atoms. They are the bulk material's, and lack a thin layer's confinement, though a monolayer's are those of the lone sheet. A crystal's have r²SCAN's shift from spin–orbit coupling, which nothing else has, and a glass's lie in the tails of its bands. Against 10 measured levels of dangling bonds at Si and SiC under SiO₂, HSE06 was 0.58 eV off on average (28% of the gap). That failed our check, as it did no better between like cases than predicting no change. On Si its +1/0 levels were on average 0.31 eV too low (28%), and its 0/−1 levels 0.13 eV too high (12%). On SiC those of a C adatom over a second-layer C, which may not be the measured centre, were 2.01 eV too high (62%). Against 46 measured levels of main-group defects in bulk crystals, placed in the middle of such stacks' channels, HSE06 gave a value for 43, and was 0.13 eV off on average (7% of the gap). That missed our marks, but beat predicting no change between like cases. Against 24 measured levels of transition metals placed likewise, HSE06 was 0.18 eV off on average (13% of the gap). That passed our check. Against 9 measured levels in insulators, which are less surely assigned, HSE06 gave a value for 7, and was 0.54 eV off on average (8% of the insulator's calculated gap), mostly too low. That missed our marks, but beat predicting no change between like cases. Against 36 measured valence offsets at insulators, HSE06 was 0.73 eV off on average (36% of their size), mostly too low. That missed our marks, but beat predicting no change between like cases. HSE06's isotropic hyperfine couplings were a median of 22% from 9 measured ones. That missed our marks, but beat predicting no change between like cases."], "members": [{"member": "in charge +1, 3.0 Å into the amorphous ZrO₂ from interface 1, amorphous ZrO₂ under amorphous Al₂O₃; in charge 0, 5.3 Å into the amorphous ZrO₂ from interface 1, amorphous ZrO₂ under amorphous Al₂O₃ (started beside O56)", "note": "In HSE06 these two charges are never the lowest together. In charge +2 and −2 the atoms ended in different forms in HSE06 and r²SCAN, so part of their difference is one of structure. In HSE06's charge +2 the added atom has displaced one of the stack's own, which leaves O56 as the interstitial. A cell of twice the area moves HSE06's energy of charge +2 by +0.16 eV, so the values aren't converged to better than that. In a cell of twice the area, charge −2 relaxed to other bonds, which is part of its change there.", "HSE06": 0.47, "HISS": 0.85, "TASK": 0.09, "r²SCAN": -0.14}, {"member": "in charge +1, 2.9 Å into the amorphous ZrO₂ from interface 1, amorphous ZrO₂ under amorphous Al₂O₃; in charge 0, 4.3 Å into the amorphous ZrO₂ from interface 1, amorphous ZrO₂ under amorphous Al₂O₃ (started beside O50)", "note": "In HSE06 these two charges are never the lowest together. In HSE06 these atoms have left their sites in the clean stack, by up to 2.5 Å: in charge +2, O50. The energies and levels of such a charge include that rearrangement. In charge +2 the atoms ended in different forms in HSE06 and r²SCAN, so part of their difference is one of structure. In HSE06's charge +2 two separate pairs of anions have bonded to each other (O50–O66 and O85–O251). A neutral interstitial makes one such peroxide, and the second takes the two holes. A level that makes it may be the stack's own, and the search reaches it beside only some defects. In HSE06's charge +2 the added atom has pushed one of the stack's own over 2 Å away. The place given is the added atom's, and the trap may lie several Å from it.", "HSE06": 1.02, "HISS": 1.54, "TASK": -0.04, "r²SCAN": 0.22}, {"member": "in charge +1, 3.0 Å into the amorphous ZrO₂ from interface 1, amorphous ZrO₂ under amorphous Al₂O₃; in charge 0, 0.6 Å into the amorphous ZrO₂ from interface 1, amorphous ZrO₂ under amorphous Al₂O₃ (started beside O247)", "note": "In HSE06's charge −1 and −2 the added atom has displaced one of the stack's own, which leaves O238 as the interstitial. "}, {"member": "in charge +1, 0.7 Å into the amorphous Al₂O₃ from interface 1, amorphous ZrO₂ under amorphous Al₂O₃; in charge 0, 2.7 Å into the amorphous ZrO₂ from interface 1, amorphous ZrO₂ under amorphous Al₂O₃ (started beside O210)", "note": "In HSE06 these atoms have left their sites in the clean stack, by up to 2.0 Å: in charge +2, O50; in charge +1, O50 and O210; in charge −1 and −2, O196. The energies and levels of such a charge include that rearrangement. In charge +1 and −1 the atoms ended in different forms in HSE06 and r²SCAN, so part of their difference is one of structure. In HSE06's charge −1 the stack has rebonded well beyond the defect, and an atom over 5 Å away has moved by over 1 Å. Its energy and levels include that rearrangement. In HSE06's charge 0 the added atom has displaced one of the stack's own, which leaves O210 as the interstitial. In HSE06's charge +2 and +1 the added atom has pushed one of the stack's own over 2 Å away. The place given is the added atom's, and the trap may lie several Å from it. In HSE06's charge −1 and −2 the atoms that have moved or rebonded reach nearly or right across the cell, so that form may need its own periodic images. ", "TASK": 0.5}, {"member": "in charge +1, 2.6 Å into the amorphous Al₂O₃ from interface 1, amorphous ZrO₂ under amorphous Al₂O₃; in charge 0, 2.7 Å into the amorphous Al₂O₃ from interface 1, amorphous ZrO₂ under amorphous Al₂O₃ (started beside O228)", "note": "In HSE06 these two charges are never the lowest together. In HSE06's charge +2 two separate pairs of anions have bonded to each other (O50–O221 and O116–O251). A neutral interstitial makes one such peroxide, and the second takes the two holes. A level that makes it may be the stack's own, and the search reaches it beside only some defects. In HSE06's charge −1 the atoms that have moved or rebonded reach nearly or right across the cell, so that form may need its own periodic images. ", "HSE06": 1.14, "HISS": 1.62, "TASK": 0.35, "r²SCAN": 0.39}, {"member": "in charge +1, 4.6 Å into the amorphous Al₂O₃ from interface 1, amorphous ZrO₂ under amorphous Al₂O₃; in charge 0, 4.9 Å into the amorphous Al₂O₃ from interface 1, amorphous ZrO₂ under amorphous Al₂O₃ (started beside O186)", "note": "In HSE06's charge −1 and −2 the stack has rebonded well beyond the defect, and an atom over 5 Å away has moved by over 1 Å. Its energy and levels include that rearrangement. In a cell of twice the area, charge −1 relaxed to other bonds, which is part of its change there. In HSE06's charge +2 the atoms that have moved or rebonded reach nearly or right across the cell, so that form may need its own periodic images. ", "HSE06": 1.05, "HISS": 1.67, "TASK": -0.42, "r²SCAN": 0.14}]}, {"quantity": "the level −1/−2, in eV over the valence edge of amorphous ZrO₂", "methods_and_checks": ["Plane-wave PAW DFT, with waves that fade out about a cutoff of 510 eV and end at 561, the one k-point (¼, ¼, ¼) and 0.01 eV of Gaussian smearing. The meta-GGA r²SCAN and the screened hybrid HSE06 each relaxed all the atoms, at a fixed lattice. Each cell is a periodic stack of 200 to 350 atoms or so, and a charge's images are corrected for in a model of layered dielectrics. Each charge has the lowest form that a search found near that site with the charge kept at the defect. Where a level lies outside the stack's gap, one of its charges is only metastable, and may lie several eV over a form that gives its carrier to the bands. A layer's band edges are calculated apart, in the same functional on a k-mesh, and lined up by the potential at its inner atoms. They are the bulk material's, and lack a thin layer's confinement, though a monolayer's are those of the lone sheet. A crystal's have r²SCAN's shift from spin–orbit coupling, which nothing else has, and a glass's lie in the tails of its bands. Against 10 measured levels of dangling bonds at Si and SiC under SiO₂, HSE06 was 0.58 eV off on average (28% of the gap). That failed our check, as it did no better between like cases than predicting no change. On Si its +1/0 levels were on average 0.31 eV too low (28%), and its 0/−1 levels 0.13 eV too high (12%). On SiC those of a C adatom over a second-layer C, which may not be the measured centre, were 2.01 eV too high (62%). Against 46 measured levels of main-group defects in bulk crystals, placed in the middle of such stacks' channels, HSE06 gave a value for 43, and was 0.13 eV off on average (7% of the gap). That missed our marks, but beat predicting no change between like cases. Against 24 measured levels of transition metals placed likewise, HSE06 was 0.18 eV off on average (13% of the gap). That passed our check. Against 9 measured levels in insulators, which are less surely assigned, HSE06 gave a value for 7, and was 0.54 eV off on average (8% of the insulator's calculated gap), mostly too low. That missed our marks, but beat predicting no change between like cases. Against 36 measured valence offsets at insulators, HSE06 was 0.73 eV off on average (36% of their size), mostly too low. That missed our marks, but beat predicting no change between like cases. HSE06's isotropic hyperfine couplings were a median of 22% from 9 measured ones. That missed our marks, but beat predicting no change between like cases."], "members": [{"member": "in charge −1, 4.1 Å into the amorphous ZrO₂ from interface 1, amorphous ZrO₂ under amorphous Al₂O₃; in charge −2, 3.3 Å into the amorphous ZrO₂ from interface 1, amorphous ZrO₂ under amorphous Al₂O₃ (started beside O50)", "note": "In HSE06 these two charges are never the lowest together. In HSE06 these atoms have left their sites in the clean stack, by up to 2.5 Å: in charge +2, O50. The energies and levels of such a charge include that rearrangement. In charge +2 the atoms ended in different forms in HSE06 and r²SCAN, so part of their difference is one of structure. In HSE06's charge +2 two separate pairs of anions have bonded to each other (O50–O66 and O85–O251). A neutral interstitial makes one such peroxide, and the second takes the two holes. A level that makes it may be the stack's own, and the search reaches it beside only some defects. In HSE06's charge +2 the added atom has pushed one of the stack's own over 2 Å away. The place given is the added atom's, and the trap may lie several Å from it.", "HSE06": 1.54, "HISS": 2.06, "TASK": 0.45, "r²SCAN": 0.81}, {"member": "in charge −1, 2.8 Å into the amorphous ZrO₂ from interface 1, amorphous ZrO₂ under amorphous Al₂O₃; in charge −2, 3.3 Å into the amorphous ZrO₂ from interface 1, amorphous ZrO₂ under amorphous Al₂O₃ (started beside O56)", "note": "In HSE06 these two charges are never the lowest together. In charge +2 and −2 the atoms ended in different forms in HSE06 and r²SCAN, so part of their difference is one of structure. In HSE06's charge +2 the added atom has displaced one of the stack's own, which leaves O56 as the interstitial. A cell of twice the area moves HSE06's energy of charge +2 by +0.16 eV, so the values aren't converged to better than that. In a cell of twice the area, charge −2 relaxed to other bonds, which is part of its change there.", "HISS": 1.93, "r²SCAN": 0.88}, {"member": "in charge −1, 2.3 Å into the amorphous ZrO₂ from interface 1, amorphous ZrO₂ under amorphous Al₂O₃; in charge −2, 2.1 Å into the amorphous ZrO₂ from interface 1, amorphous ZrO₂ under amorphous Al₂O₃ (started beside O247)", "note": "In HSE06 these two charges are never the lowest together. In HSE06's charge −1 and −2 the added atom has displaced one of the stack's own, which leaves O238 as the interstitial. ", "HSE06": 1.61, "HISS": 2.13, "TASK": 0.85, "r²SCAN": 0.95}, {"member": "in charge −1, 1.1 Å into the amorphous Al₂O₃ from interface 1, amorphous ZrO₂ under amorphous Al₂O₃; in charge −2, 0.9 Å into the amorphous Al₂O₃ from interface 1, amorphous ZrO₂ under amorphous Al₂O₃ (started beside O221)", "note": "In HSE06 these two charges are never the lowest together. In charge +1 the atoms ended in different forms in HSE06 and r²SCAN, so part of their difference is one of structure. In HSE06's charge −2 the stack has rebonded well beyond the defect, and an atom over 5 Å away has moved by over 1 Å. Its energy and levels include that rearrangement. In HSE06's charge +1 the added atom has displaced one of the stack's own, which leaves O221 as the interstitial. In HSE06's charge +2 the added atom has pushed one of the stack's own over 2 Å away. The place given is the added atom's, and the trap may lie several Å from it. In HSE06's charge −1 and −2 the atoms that have moved or rebonded reach nearly or right across the cell, so that form may need its own periodic images. ", "HSE06": 0.61, "TASK": 0.09, "r²SCAN": 0.08}, {"member": "in charge −1, 1.1 Å into the amorphous Al₂O₃ from interface 1, amorphous ZrO₂ under amorphous Al₂O₃; in charge −2, 1.0 Å into the amorphous Al₂O₃ from interface 1, amorphous ZrO₂ under amorphous Al₂O₃ (started beside O228)", "note": "In HSE06's charge +2 two separate pairs of anions have bonded to each other (O50–O221 and O116–O251). A neutral interstitial makes one such peroxide, and the second takes the two holes. A level that makes it may be the stack's own, and the search reaches it beside only some defects. In HSE06's charge −1 the atoms that have moved or rebonded reach nearly or right across the cell, so that form may need its own periodic images. "}, {"member": "in charge −1, 1.4 Å into the amorphous Al₂O₃ from interface 1, amorphous ZrO₂ under amorphous Al₂O₃; in charge −2, 1.7 Å into the amorphous Al₂O₃ from interface 1, amorphous ZrO₂ under amorphous Al₂O₃ (started beside O210)", "note": "In HSE06 these two charges are never the lowest together. In HSE06 these atoms have left their sites in the clean stack, by up to 2.0 Å: in charge +2, O50; in charge +1, O50 and O210; in charge −1 and −2, O196. The energies and levels of such a charge include that rearrangement. In charge +1 and −1 the atoms ended in different forms in HSE06 and r²SCAN, so part of their difference is one of structure. In HSE06's charge −1 the stack has rebonded well beyond the defect, and an atom over 5 Å away has moved by over 1 Å. Its energy and levels include that rearrangement. In HSE06's charge 0 the added atom has displaced one of the stack's own, which leaves O210 as the interstitial. In HSE06's charge +2 and +1 the added atom has pushed one of the stack's own over 2 Å away. The place given is the added atom's, and the trap may lie several Å from it. In HSE06's charge −1 and −2 the atoms that have moved or rebonded reach nearly or right across the cell, so that form may need its own periodic images. "}, {"member": "in charge −1, 2.6 Å into the amorphous Al₂O₃ from interface 1, amorphous ZrO₂ under amorphous Al₂O₃; in charge −2, 2.4 Å into the amorphous Al₂O₃ from interface 1, amorphous ZrO₂ under amorphous Al₂O₃ (started beside O201)", "note": "In HSE06 these two charges are never the lowest together. In charge −1 the atoms ended in different forms in HSE06 and r²SCAN, so part of their difference is one of structure. In HSE06's charge +2, +1 and 0 the added atom has pushed one of the stack's own over 2 Å away. The place given is the added atom's, and the trap may lie several Å from it. A cell of twice the area moves HSE06's energy of charge +1 by -0.21 eV and −2 by +0.21 eV, so the values aren't converged to better than that.", "HSE06": 1.34, "HISS": 1.57, "TASK": 1.25}, {"member": "in charge −1, 5.6 Å into the amorphous Al₂O₃ from interface 1, amorphous ZrO₂ under amorphous Al₂O₃; in charge −2, 5.6 Å into the amorphous Al₂O₃ from interface 1, amorphous ZrO₂ under amorphous Al₂O₃ (started beside O186)", "note": "In HSE06 these two charges are never the lowest together. In HSE06's charge −1 and −2 the stack has rebonded well beyond the defect, and an atom over 5 Å away has moved by over 1 Å. Its energy and levels include that rearrangement. In a cell of twice the area, charge −1 relaxed to other bonds, which is part of its change there. In HSE06's charge +2 the atoms that have moved or rebonded reach nearly or right across the cell, so that form may need its own periodic images. ", "HISS": 2.1, "TASK": 1.08, "r²SCAN": 1.11}]}, {"quantity": "the formation energy of charge +2, in eV, with atoms exchanged with their elements and the Fermi level at the valence edge of amorphous ZrO₂", "methods_and_checks": ["Plane-wave PAW DFT, with waves that fade out about a cutoff of 510 eV and end at 561, the one k-point (¼, ¼, ¼) and 0.01 eV of Gaussian smearing. The meta-GGA r²SCAN and the screened hybrid HSE06 each relaxed all the atoms, at a fixed lattice. Each cell is a periodic stack of 200 to 350 atoms or so, and a charge's images are corrected for in a model of layered dielectrics. Each charge has the lowest form that a search found near that site with the charge kept at the defect. Where a level lies outside the stack's gap, one of its charges is only metastable, and may lie several eV over a form that gives its carrier to the bands. A layer's band edges are calculated apart, in the same functional on a k-mesh, and lined up by the potential at its inner atoms. They are the bulk material's, and lack a thin layer's confinement, though a monolayer's are those of the lone sheet. A crystal's have r²SCAN's shift from spin–orbit coupling, which nothing else has, and a glass's lie in the tails of its bands. Against 10 measured levels of dangling bonds at Si and SiC under SiO₂, HSE06 was 0.58 eV off on average (28% of the gap). That failed our check, as it did no better between like cases than predicting no change. On Si its +1/0 levels were on average 0.31 eV too low (28%), and its 0/−1 levels 0.13 eV too high (12%). On SiC those of a C adatom over a second-layer C, which may not be the measured centre, were 2.01 eV too high (62%). Against 46 measured levels of main-group defects in bulk crystals, placed in the middle of such stacks' channels, HSE06 gave a value for 43, and was 0.13 eV off on average (7% of the gap). That missed our marks, but beat predicting no change between like cases. Against 24 measured levels of transition metals placed likewise, HSE06 was 0.18 eV off on average (13% of the gap). That passed our check. Against 9 measured levels in insulators, which are less surely assigned, HSE06 gave a value for 7, and was 0.54 eV off on average (8% of the insulator's calculated gap), mostly too low. That missed our marks, but beat predicting no change between like cases. Against 36 measured valence offsets at insulators, HSE06 was 0.73 eV off on average (36% of their size), mostly too low. That missed our marks, but beat predicting no change between like cases. HSE06's isotropic hyperfine couplings were a median of 22% from 9 measured ones. That missed our marks, but beat predicting no change between like cases."], "members": [{"member": "3.4 Å into the amorphous ZrO₂ from interface 1, amorphous ZrO₂ under amorphous Al₂O₃ (started beside O56)", "note": "In charge +2 and −2 the atoms ended in different forms in HSE06 and r²SCAN, so part of their difference is one of structure. In HSE06's charge +2 the added atom has displaced one of the stack's own, which leaves O56 as the interstitial. A cell of twice the area moves HSE06's energy of charge +2 by +0.16 eV, so the values aren't converged to better than that. In a cell of twice the area, charge −2 relaxed to other bonds, which is part of its change there.", "r²SCAN": 0.08}, {"member": "2.2 Å into the amorphous ZrO₂ from interface 1, amorphous ZrO₂ under amorphous Al₂O₃ (started beside O50)", "note": "In HSE06 these atoms have left their sites in the clean stack, by up to 2.5 Å: in charge +2, O50. The energies and levels of such a charge include that rearrangement. In charge +2 the atoms ended in different forms in HSE06 and r²SCAN, so part of their difference is one of structure. In HSE06's charge +2 two separate pairs of anions have bonded to each other (O50–O66 and O85–O251). A neutral interstitial makes one such peroxide, and the second takes the two holes. A level that makes it may be the stack's own, and the search reaches it beside only some defects. In HSE06's charge +2 the added atom has pushed one of the stack's own over 2 Å away. The place given is the added atom's, and the trap may lie several Å from it.", "HSE06": -1.56, "HISS": -2.62, "r²SCAN": -0.08}, {"member": "1.0 Å into the amorphous Al₂O₃ from interface 1, amorphous ZrO₂ under amorphous Al₂O₃ (started beside O210)", "note": "In HSE06 these atoms have left their sites in the clean stack, by up to 2.0 Å: in charge +2, O50; in charge +1, O50 and O210; in charge −1 and −2, O196. The energies and levels of such a charge include that rearrangement. In charge +1 and −1 the atoms ended in different forms in HSE06 and r²SCAN, so part of their difference is one of structure. In HSE06's charge −1 the stack has rebonded well beyond the defect, and an atom over 5 Å away has moved by over 1 Å. Its energy and levels include that rearrangement. In HSE06's charge 0 the added atom has displaced one of the stack's own, which leaves O210 as the interstitial. In HSE06's charge +2 and +1 the added atom has pushed one of the stack's own over 2 Å away. The place given is the added atom's, and the trap may lie several Å from it. In HSE06's charge −1 and −2 the atoms that have moved or rebonded reach nearly or right across the cell, so that form may need its own periodic images. "}, {"member": "2.6 Å into the amorphous Al₂O₃ from interface 1, amorphous ZrO₂ under amorphous Al₂O₃ (started beside O228)", "note": "In HSE06's charge +2 two separate pairs of anions have bonded to each other (O50–O221 and O116–O251). A neutral interstitial makes one such peroxide, and the second takes the two holes. A level that makes it may be the stack's own, and the search reaches it beside only some defects. In HSE06's charge −1 the atoms that have moved or rebonded reach nearly or right across the cell, so that form may need its own periodic images. ", "HSE06": -1.41, "HISS": -2.4}, {"member": "4.7 Å into the amorphous Al₂O₃ from interface 1, amorphous ZrO₂ under amorphous Al₂O₃ (started beside O186)", "note": "In HSE06's charge −1 and −2 the stack has rebonded well beyond the defect, and an atom over 5 Å away has moved by over 1 Å. Its energy and levels include that rearrangement. In a cell of twice the area, charge −1 relaxed to other bonds, which is part of its change there. In HSE06's charge +2 the atoms that have moved or rebonded reach nearly or right across the cell, so that form may need its own periodic images. ", "HSE06": -0.25}]}, {"quantity": "the formation energy of charge −2, in eV, with atoms exchanged with their elements and the Fermi level at the valence edge of amorphous ZrO₂", "methods_and_checks": ["Plane-wave PAW DFT, with waves that fade out about a cutoff of 510 eV and end at 561, the one k-point (¼, ¼, ¼) and 0.01 eV of Gaussian smearing. The meta-GGA r²SCAN and the screened hybrid HSE06 each relaxed all the atoms, at a fixed lattice. Each cell is a periodic stack of 200 to 350 atoms or so, and a charge's images are corrected for in a model of layered dielectrics. Each charge has the lowest form that a search found near that site with the charge kept at the defect. Where a level lies outside the stack's gap, one of its charges is only metastable, and may lie several eV over a form that gives its carrier to the bands. A layer's band edges are calculated apart, in the same functional on a k-mesh, and lined up by the potential at its inner atoms. They are the bulk material's, and lack a thin layer's confinement, though a monolayer's are those of the lone sheet. A crystal's have r²SCAN's shift from spin–orbit coupling, which nothing else has, and a glass's lie in the tails of its bands. Against 10 measured levels of dangling bonds at Si and SiC under SiO₂, HSE06 was 0.58 eV off on average (28% of the gap). That failed our check, as it did no better between like cases than predicting no change. On Si its +1/0 levels were on average 0.31 eV too low (28%), and its 0/−1 levels 0.13 eV too high (12%). On SiC those of a C adatom over a second-layer C, which may not be the measured centre, were 2.01 eV too high (62%). Against 46 measured levels of main-group defects in bulk crystals, placed in the middle of such stacks' channels, HSE06 gave a value for 43, and was 0.13 eV off on average (7% of the gap). That missed our marks, but beat predicting no change between like cases. Against 24 measured levels of transition metals placed likewise, HSE06 was 0.18 eV off on average (13% of the gap). That passed our check. Against 9 measured levels in insulators, which are less surely assigned, HSE06 gave a value for 7, and was 0.54 eV off on average (8% of the insulator's calculated gap), mostly too low. That missed our marks, but beat predicting no change between like cases. Against 36 measured valence offsets at insulators, HSE06 was 0.73 eV off on average (36% of their size), mostly too low. That missed our marks, but beat predicting no change between like cases. HSE06's isotropic hyperfine couplings were a median of 22% from 9 measured ones. That missed our marks, but beat predicting no change between like cases."], "members": [{"member": "3.3 Å into the amorphous ZrO₂ from interface 1, amorphous ZrO₂ under amorphous Al₂O₃ (started beside O56)", "note": "In charge +2 and −2 the atoms ended in different forms in HSE06 and r²SCAN, so part of their difference is one of structure. In HSE06's charge +2 the added atom has displaced one of the stack's own, which leaves O56 as the interstitial. A cell of twice the area moves HSE06's energy of charge +2 by +0.16 eV, so the values aren't converged to better than that. In a cell of twice the area, charge −2 relaxed to other bonds, which is part of its change there.", "HSE06": 4.37, "HISS": 5.34, "r²SCAN": 2.56}, {"member": "3.3 Å into the amorphous ZrO₂ from interface 1, amorphous ZrO₂ under amorphous Al₂O₃ (started beside O50)", "note": "In HSE06 these atoms have left their sites in the clean stack, by up to 2.5 Å: in charge +2, O50. The energies and levels of such a charge include that rearrangement. In charge +2 the atoms ended in different forms in HSE06 and r²SCAN, so part of their difference is one of structure. In HSE06's charge +2 two separate pairs of anions have bonded to each other (O50–O66 and O85–O251). A neutral interstitial makes one such peroxide, and the second takes the two holes. A level that makes it may be the stack's own, and the search reaches it beside only some defects. In HSE06's charge +2 the added atom has pushed one of the stack's own over 2 Å away. The place given is the added atom's, and the trap may lie several Å from it.", "HSE06": 4.69, "HISS": 5.7, "r²SCAN": 2.83}, {"member": "2.1 Å into the amorphous ZrO₂ from interface 1, amorphous ZrO₂ under amorphous Al₂O₃ (started beside O247)", "note": "In HSE06's charge −1 and −2 the added atom has displaced one of the stack's own, which leaves O238 as the interstitial. ", "HISS": 5.41, "r²SCAN": 2.62}, {"member": "0.9 Å into the amorphous Al₂O₃ from interface 1, amorphous ZrO₂ under amorphous Al₂O₃ (started beside O221)", "note": "In charge +1 the atoms ended in different forms in HSE06 and r²SCAN, so part of their difference is one of structure. In HSE06's charge −2 the stack has rebonded well beyond the defect, and an atom over 5 Å away has moved by over 1 Å. Its energy and levels include that rearrangement. In HSE06's charge +1 the added atom has displaced one of the stack's own, which leaves O221 as the interstitial. In HSE06's charge +2 the added atom has pushed one of the stack's own over 2 Å away. The place given is the added atom's, and the trap may lie several Å from it. In HSE06's charge −1 and −2 the atoms that have moved or rebonded reach nearly or right across the cell, so that form may need its own periodic images. ", "HSE06": 3.52, "HISS": 4.63, "r²SCAN": 1.84}, {"member": "1.0 Å into the amorphous Al₂O₃ from interface 1, amorphous ZrO₂ under amorphous Al₂O₃ (started beside O228)", "note": "In HSE06's charge +2 two separate pairs of anions have bonded to each other (O50–O221 and O116–O251). A neutral interstitial makes one such peroxide, and the second takes the two holes. A level that makes it may be the stack's own, and the search reaches it beside only some defects. In HSE06's charge −1 the atoms that have moved or rebonded reach nearly or right across the cell, so that form may need its own periodic images. "}, {"member": "1.7 Å into the amorphous Al₂O₃ from interface 1, amorphous ZrO₂ under amorphous Al₂O₃ (started beside O210)", "note": "In HSE06 these atoms have left their sites in the clean stack, by up to 2.0 Å: in charge +2, O50; in charge +1, O50 and O210; in charge −1 and −2, O196. The energies and levels of such a charge include that rearrangement. In charge +1 and −1 the atoms ended in different forms in HSE06 and r²SCAN, so part of their difference is one of structure. In HSE06's charge −1 the stack has rebonded well beyond the defect, and an atom over 5 Å away has moved by over 1 Å. Its energy and levels include that rearrangement. In HSE06's charge 0 the added atom has displaced one of the stack's own, which leaves O210 as the interstitial. In HSE06's charge +2 and +1 the added atom has pushed one of the stack's own over 2 Å away. The place given is the added atom's, and the trap may lie several Å from it. In HSE06's charge −1 and −2 the atoms that have moved or rebonded reach nearly or right across the cell, so that form may need its own periodic images. "}, {"member": "2.4 Å into the amorphous Al₂O₃ from interface 1, amorphous ZrO₂ under amorphous Al₂O₃ (started beside O201)", "note": "In charge −1 the atoms ended in different forms in HSE06 and r²SCAN, so part of their difference is one of structure. In HSE06's charge +2, +1 and 0 the added atom has pushed one of the stack's own over 2 Å away. The place given is the added atom's, and the trap may lie several Å from it. A cell of twice the area moves HSE06's energy of charge +1 by -0.21 eV and −2 by +0.21 eV, so the values aren't converged to better than that.", "HSE06": 4.68, "HISS": 5.51, "r²SCAN": 3.14}, {"member": "5.6 Å into the amorphous Al₂O₃ from interface 1, amorphous ZrO₂ under amorphous Al₂O₃ (started beside O186)", "note": "In HSE06's charge −1 and −2 the stack has rebonded well beyond the defect, and an atom over 5 Å away has moved by over 1 Å. Its energy and levels include that rearrangement. In a cell of twice the area, charge −1 relaxed to other bonds, which is part of its change there. In HSE06's charge +2 the atoms that have moved or rebonded reach nearly or right across the cell, so that form may need its own periodic images. ", "HSE06": 4.94, "HISS": 5.99, "r²SCAN": 3.28}]}, {"quantity": "the level +2/+1, in eV over the valence edge of amorphous ZrO₂", "methods_and_checks": ["Plane-wave PAW DFT, with waves that fade out about a cutoff of 510 eV and end at 561, the one k-point (¼, ¼, ¼) and 0.01 eV of Gaussian smearing. The meta-GGA r²SCAN and the screened hybrid HSE06 each relaxed all the atoms, at a fixed lattice. Each cell is a periodic stack of 200 to 350 atoms or so, and a charge's images are corrected for in a model of layered dielectrics. Each charge has the lowest form that a search found near that site with the charge kept at the defect. Where a level lies outside the stack's gap, one of its charges is only metastable, and may lie several eV over a form that gives its carrier to the bands. A layer's band edges are calculated apart, in the same functional on a k-mesh, and lined up by the potential at its inner atoms. They are the bulk material's, and lack a thin layer's confinement, though a monolayer's are those of the lone sheet. A crystal's have r²SCAN's shift from spin–orbit coupling, which nothing else has, and a glass's lie in the tails of its bands. Against 10 measured levels of dangling bonds at Si and SiC under SiO₂, HSE06 was 0.58 eV off on average (28% of the gap). That failed our check, as it did no better between like cases than predicting no change. On Si its +1/0 levels were on average 0.31 eV too low (28%), and its 0/−1 levels 0.13 eV too high (12%). On SiC those of a C adatom over a second-layer C, which may not be the measured centre, were 2.01 eV too high (62%). Against 46 measured levels of main-group defects in bulk crystals, placed in the middle of such stacks' channels, HSE06 gave a value for 43, and was 0.13 eV off on average (7% of the gap). That missed our marks, but beat predicting no change between like cases. Against 24 measured levels of transition metals placed likewise, HSE06 was 0.18 eV off on average (13% of the gap). That passed our check. Against 9 measured levels in insulators, which are less surely assigned, HSE06 gave a value for 7, and was 0.54 eV off on average (8% of the insulator's calculated gap), mostly too low. That missed our marks, but beat predicting no change between like cases. Against 36 measured valence offsets at insulators, HSE06 was 0.73 eV off on average (36% of their size), mostly too low. That missed our marks, but beat predicting no change between like cases. HSE06's isotropic hyperfine couplings were a median of 22% from 9 measured ones. That missed our marks, but beat predicting no change between like cases."], "members": [{"member": "in charge +2, 3.4 Å into the amorphous ZrO₂ from interface 1, amorphous ZrO₂ under amorphous Al₂O₃; in charge +1, 3.0 Å into the amorphous ZrO₂ from interface 1, amorphous ZrO₂ under amorphous Al₂O₃ (started beside O56)", "note": "In HSE06 these two charges are never the lowest together. In charge +2 and −2 the atoms ended in different forms in HSE06 and r²SCAN, so part of their difference is one of structure. In HSE06's charge +2 the added atom has displaced one of the stack's own, which leaves O56 as the interstitial. A cell of twice the area moves HSE06's energy of charge +2 by +0.16 eV, so the values aren't converged to better than that. In a cell of twice the area, charge −2 relaxed to other bonds, which is part of its change there.", "TASK": 0.31, "r²SCAN": 0.24}, {"member": "in charge +2, 2.2 Å into the amorphous ZrO₂ from interface 1, amorphous ZrO₂ under amorphous Al₂O₃; in charge +1, 2.9 Å into the amorphous ZrO₂ from interface 1, amorphous ZrO₂ under amorphous Al₂O₃ (started beside O50)", "note": "In HSE06 these two charges are never the lowest together. In HSE06 these atoms have left their sites in the clean stack, by up to 2.5 Å: in charge +2, O50. The energies and levels of such a charge include that rearrangement. In charge +2 the atoms ended in different forms in HSE06 and r²SCAN, so part of their difference is one of structure. In HSE06's charge +2 two separate pairs of anions have bonded to each other (O50–O66 and O85–O251). A neutral interstitial makes one such peroxide, and the second takes the two holes. A level that makes it may be the stack's own, and the search reaches it beside only some defects. In HSE06's charge +2 the added atom has pushed one of the stack's own over 2 Å away. The place given is the added atom's, and the trap may lie several Å from it.", "HSE06": 1.07, "HISS": 1.52, "TASK": -0.02, "r²SCAN": 0.29}, {"member": "in charge +2, 1.0 Å into the amorphous Al₂O₃ from interface 1, amorphous ZrO₂ under amorphous Al₂O₃; in charge +1, 0.7 Å into the amorphous Al₂O₃ from interface 1, amorphous ZrO₂ under amorphous Al₂O₃ (started beside O210)", "note": "In HSE06 these atoms have left their sites in the clean stack, by up to 2.0 Å: in charge +2, O50; in charge +1, O50 and O210; in charge −1 and −2, O196. The energies and levels of such a charge include that rearrangement. In charge +1 and −1 the atoms ended in different forms in HSE06 and r²SCAN, so part of their difference is one of structure. In HSE06's charge −1 the stack has rebonded well beyond the defect, and an atom over 5 Å away has moved by over 1 Å. Its energy and levels include that rearrangement. In HSE06's charge 0 the added atom has displaced one of the stack's own, which leaves O210 as the interstitial. In HSE06's charge +2 and +1 the added atom has pushed one of the stack's own over 2 Å away. The place given is the added atom's, and the trap may lie several Å from it. In HSE06's charge −1 and −2 the atoms that have moved or rebonded reach nearly or right across the cell, so that form may need its own periodic images. ", "TASK": -0.23}, {"member": "in charge +2, 2.6 Å into the amorphous Al₂O₃ from interface 1, amorphous ZrO₂ under amorphous Al₂O₃; in charge +1, 2.6 Å into the amorphous Al₂O₃ from interface 1, amorphous ZrO₂ under amorphous Al₂O₃ (started beside O228)", "note": "In HSE06 these two charges are never the lowest together. In HSE06's charge +2 two separate pairs of anions have bonded to each other (O50–O221 and O116–O251). A neutral interstitial makes one such peroxide, and the second takes the two holes. A level that makes it may be the stack's own, and the search reaches it beside only some defects. In HSE06's charge −1 the atoms that have moved or rebonded reach nearly or right across the cell, so that form may need its own periodic images. ", "HSE06": 1.57, "r²SCAN": 0.69}, {"member": "in charge +2, 4.7 Å into the amorphous Al₂O₃ from interface 1, amorphous ZrO₂ under amorphous Al₂O₃; in charge +1, 4.6 Å into the amorphous Al₂O₃ from interface 1, amorphous ZrO₂ under amorphous Al₂O₃ (started beside O186)", "note": "In HSE06's charge −1 and −2 the stack has rebonded well beyond the defect, and an atom over 5 Å away has moved by over 1 Å. Its energy and levels include that rearrangement. In a cell of twice the area, charge −1 relaxed to other bonds, which is part of its change there. In HSE06's charge +2 the atoms that have moved or rebonded reach nearly or right across the cell, so that form may need its own periodic images. ", "HSE06": 0.21, "HISS": 0.65, "TASK": -0.9}]}, {"quantity": "the formation energy of charge +1, in eV, with atoms exchanged with their elements and the Fermi level at the valence edge of amorphous ZrO₂", "methods_and_checks": ["Plane-wave PAW DFT, with waves that fade out about a cutoff of 510 eV and end at 561, the one k-point (¼, ¼, ¼) and 0.01 eV of Gaussian smearing. The meta-GGA r²SCAN and the screened hybrid HSE06 each relaxed all the atoms, at a fixed lattice. Each cell is a periodic stack of 200 to 350 atoms or so, and a charge's images are corrected for in a model of layered dielectrics. Each charge has the lowest form that a search found near that site with the charge kept at the defect. Where a level lies outside the stack's gap, one of its charges is only metastable, and may lie several eV over a form that gives its carrier to the bands. A layer's band edges are calculated apart, in the same functional on a k-mesh, and lined up by the potential at its inner atoms. They are the bulk material's, and lack a thin layer's confinement, though a monolayer's are those of the lone sheet. A crystal's have r²SCAN's shift from spin–orbit coupling, which nothing else has, and a glass's lie in the tails of its bands. Against 10 measured levels of dangling bonds at Si and SiC under SiO₂, HSE06 was 0.58 eV off on average (28% of the gap). That failed our check, as it did no better between like cases than predicting no change. On Si its +1/0 levels were on average 0.31 eV too low (28%), and its 0/−1 levels 0.13 eV too high (12%). On SiC those of a C adatom over a second-layer C, which may not be the measured centre, were 2.01 eV too high (62%). Against 46 measured levels of main-group defects in bulk crystals, placed in the middle of such stacks' channels, HSE06 gave a value for 43, and was 0.13 eV off on average (7% of the gap). That missed our marks, but beat predicting no change between like cases. Against 24 measured levels of transition metals placed likewise, HSE06 was 0.18 eV off on average (13% of the gap). That passed our check. Against 9 measured levels in insulators, which are less surely assigned, HSE06 gave a value for 7, and was 0.54 eV off on average (8% of the insulator's calculated gap), mostly too low. That missed our marks, but beat predicting no change between like cases. Against 36 measured valence offsets at insulators, HSE06 was 0.73 eV off on average (36% of their size), mostly too low. That missed our marks, but beat predicting no change between like cases. HSE06's isotropic hyperfine couplings were a median of 22% from 9 measured ones. That missed our marks, but beat predicting no change between like cases."], "members": [{"member": "3.0 Å into the amorphous ZrO₂ from interface 1, amorphous ZrO₂ under amorphous Al₂O₃ (started beside O56)", "note": "In charge +2 and −2 the atoms ended in different forms in HSE06 and r²SCAN, so part of their difference is one of structure. In HSE06's charge +2 the added atom has displaced one of the stack's own, which leaves O56 as the interstitial. A cell of twice the area moves HSE06's energy of charge +2 by +0.16 eV, so the values aren't converged to better than that. In a cell of twice the area, charge −2 relaxed to other bonds, which is part of its change there.", "HSE06": -0.22, "r²SCAN": 0.32}, {"member": "3.0 Å into the amorphous ZrO₂ from interface 1, amorphous ZrO₂ under amorphous Al₂O₃ (started beside O247)", "note": "In HSE06's charge −1 and −2 the added atom has displaced one of the stack's own, which leaves O238 as the interstitial. ", "HSE06": -0.2, "r²SCAN": 0.34}, {"member": "2.9 Å into the amorphous ZrO₂ from interface 1, amorphous ZrO₂ under amorphous Al₂O₃ (started beside O50)", "note": "In HSE06 these atoms have left their sites in the clean stack, by up to 2.5 Å: in charge +2, O50. The energies and levels of such a charge include that rearrangement. In charge +2 the atoms ended in different forms in HSE06 and r²SCAN, so part of their difference is one of structure. In HSE06's charge +2 two separate pairs of anions have bonded to each other (O50–O66 and O85–O251). A neutral interstitial makes one such peroxide, and the second takes the two holes. A level that makes it may be the stack's own, and the search reaches it beside only some defects. In HSE06's charge +2 the added atom has pushed one of the stack's own over 2 Å away. The place given is the added atom's, and the trap may lie several Å from it.", "HSE06": -0.49, "r²SCAN": 0.21}, {"member": "0.7 Å into the amorphous Al₂O₃ from interface 1, amorphous ZrO₂ under amorphous Al₂O₃ (started beside O210)", "note": "In HSE06 these atoms have left their sites in the clean stack, by up to 2.0 Å: in charge +2, O50; in charge +1, O50 and O210; in charge −1 and −2, O196. The energies and levels of such a charge include that rearrangement. In charge +1 and −1 the atoms ended in different forms in HSE06 and r²SCAN, so part of their difference is one of structure. In HSE06's charge −1 the stack has rebonded well beyond the defect, and an atom over 5 Å away has moved by over 1 Å. Its energy and levels include that rearrangement. In HSE06's charge 0 the added atom has displaced one of the stack's own, which leaves O210 as the interstitial. In HSE06's charge +2 and +1 the added atom has pushed one of the stack's own over 2 Å away. The place given is the added atom's, and the trap may lie several Å from it. In HSE06's charge −1 and −2 the atoms that have moved or rebonded reach nearly or right across the cell, so that form may need its own periodic images. "}, {"member": "2.6 Å into the amorphous Al₂O₃ from interface 1, amorphous ZrO₂ under amorphous Al₂O₃ (started beside O228)", "note": "In HSE06's charge +2 two separate pairs of anions have bonded to each other (O50–O221 and O116–O251). A neutral interstitial makes one such peroxide, and the second takes the two holes. A level that makes it may be the stack's own, and the search reaches it beside only some defects. In HSE06's charge −1 the atoms that have moved or rebonded reach nearly or right across the cell, so that form may need its own periodic images. ", "HSE06": 0.16, "HISS": -0.37}, {"member": "4.6 Å into the amorphous Al₂O₃ from interface 1, amorphous ZrO₂ under amorphous Al₂O₃ (started beside O186)", "note": "In HSE06's charge −1 and −2 the stack has rebonded well beyond the defect, and an atom over 5 Å away has moved by over 1 Å. Its energy and levels include that rearrangement. In a cell of twice the area, charge −1 relaxed to other bonds, which is part of its change there. In HSE06's charge +2 the atoms that have moved or rebonded reach nearly or right across the cell, so that form may need its own periodic images. ", "HSE06": -0.04, "HISS": -0.65}]}]}